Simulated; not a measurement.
{"formula": "Tl2CuF8", "space_group": "C2/m", "property": "magnetic ground state among collinear orders", "method": {"name": "r²SCAN", "program": "dft", "known_error": "On insulators without a U in our tests, it told rightly whether a magnet has a net moment or is an antiferromagnet in 124 of 135, missed measured ordered moments by 0.4 μB on average, and gave an order to 9 of 22 that really have none. Its competing phases and elements may have used any of our builds. Put on one zero, their energies agreed within 0.13 meV per atom in nine of ten, but about one magnetic run in fifty ended in another state."}, "notes": ["The moments are spins alone, and a site's is that within a sphere whose radius is about 0.4 of its atom's shortest bond.", "A label such as F1 counts that element's sites, in the structure's order.", "The values with spin–orbit coupling rest on a further run, with no atom moved and the spins started along c. All the others leave it out."], "caution": "Some of these results are doubtful; see the notes after them.", "structure": {"cell": {"a": 9.142, "b": 6.893, "c": 4.754, "beta": 105.73}, "sites": [["Tl", "4i", 0.324, 0, 0.6008], ["Cu", "2a", 0, 0, 0], ["F", "4i", 0.1236, 0, 0.7508], ["F", "4i", 0.426, 0, 0.22], ["F", "8j", 0.1509, 0.1946, 0.2621]], "relaxed_in": "r²SCAN", "starting_structure": "a calculated one from the Alexandria database"}, "values": {"magnetic_order": "antiferromagnetic", "kind_of_order_is_decided_in_this_method": true, "net_moment_μB_per_formula_unit": 0.0, "site_moments_μB": {"Cu": [0.76, -0.76], "F1": [0.05, -0.05]}, "with_spin_orbit": {"sizes_of_spin_moments_μB": {"Cu": 0.76}}, "without_it_on_the_same_k_points": {"sizes_of_spin_moments_μB": {"Cu": 0.76}}, "list_of_orders": [{"order": "the ground state's order (spins opposed in all of the Cu–Cu pairs at 4.75 Å and all at 5.72 Å)", "energy_meV_per_magnetic_atom": -2.2}, {"order": "spins opposed in none of the Cu–Cu pairs at 4.75 Å and all at 5.72 Å", "energy_meV_per_magnetic_atom": -1.5}, {"order": "spins opposed in all of the Cu–Cu pairs at 4.75 Å and half at 5.72 Å", "energy_meV_per_magnetic_atom": -1.4}, {"order": "spins opposed in none of the Cu–Cu pairs at 4.75 Å and half at 5.72 Å", "energy_meV_per_magnetic_atom": -1.0}, {"order": "parallel spins", "energy_meV_per_magnetic_atom": 0}]}, "ground_state": {"method": "r²SCAN", "program": "dft", "energy_above_hull_meV_per_atom": 20}, "notes_on_the_results": {"notes": ["By their coarse meshes of k-points, the list's energies can be several meV off.", "Spins are opposed in all of the Cu–Cu pairs at 4.75 Å and in all at 5.72 Å.", "This is the lowest state found from seven collinear starts. The list's distances and energies, per Cu, are from rougher runs with fewer k-points, on the structure relaxed from parallel spins. With the full k-points, and relaxed only where that promised a gain, this state lies 2.2 meV per Cu below parallel spins. Relaxing this order promised next to no gain, so its structure is the one to which the parallel start relaxed. The list leaves out further states, from −0.2 up.", "Without a U, the gap in r²SCAN of a compound with moments on an open d shell can be several times too narrow."]}}